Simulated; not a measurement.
{"series": "β-Hydride elimination from OiPr in Zr(OiPr)3Z, in the gas", "what_changes": "the ligand Z, which stays", "about": "These values are gathered from the members' own records, and the series may have further members that aren't given here. A pair of members is compared in the methods that have both. The methods disagree on it if two put it in opposite orders, each by more than any stated margin, and it's otherwise too close to tell if one is within that margin. Signs are counted likewise. A percentage is null where the mean size is within the margin. Agreement between methods doesn't show that they're right.", "quantities": [{"quantity": "the reaction's enthalpy at 298 K, in kJ/mol", "methods_and_checks": ["Single points, in Gaussian bases, on PBE0-D3(BJ) structures, with shared vibrational and spin–orbit terms. CCSD(T) is in a triple-zeta basis, with MP2's correction to quadruple zeta. A member may never have been made. The check that follows covers only the members that are marked as within it. On 16 measured enthalpies of reductive elimination (of H2, CH4, SiH4 or a halogen, mostly from groups 13 and 14), ωB97M-V is off by a mean of 11 kJ/mol (3.7%), and passes the marks that were set beforehand."], "members": [{"member": "ZrCp(OiPr)3 (Z = Cp)", "ωB97M-V": 201.9, "PBE0-D3(BJ)": 206.2, "r²SCAN-D4": 205.4, "ωB97M(2)": 205.8}, {"member": "Zr(MeCp)(OiPr)3 (Z = MeCp, methylcyclopentadienyl)", "ωB97M-V": 203.4, "PBE0-D3(BJ)": 206.5, "r²SCAN-D4": 206.1, "ωB97M(2)": 207.0}, {"member": "Zr(OiPr)4 (Z = OiPr, isopropoxo)", "ωB97M-V": 212.3, "PBE0-D3(BJ)": 217.2, "r²SCAN-D4": 214.9, "ωB97M(2)": 216.6}], "agreement": {"margin": 4.0, "all methods": {"on_each_member's_sign": {"agree": 3, "disagree": 0}, "on_each_pair's_order": {"agree": 2, "disagree": 0, "too_close_to_tell": 1}}, "PBE0-D3(BJ) against ωB97M-V": {"on_each_member's_sign": {"agree": 3, "disagree": 0}, "on_each_pair's_order": {"agree": 2, "disagree": 0, "too_close_to_tell": 1}, "mean_difference": 4.1, "mean_absolute_difference_as_percent_of_the_mean_size": 2.0, "mean_absolute_difference_in_changes_between_members_as_percent_of_their_mean_size": 17.3}, "r²SCAN-D4 against ωB97M-V": {"on_each_member's_sign": {"agree": 3, "disagree": 0}, "on_each_pair's_order": {"agree": 2, "disagree": 0, "too_close_to_tell": 1}, "mean_difference": 2.93, "mean_absolute_difference_as_percent_of_the_mean_size": 1.4, "mean_absolute_difference_in_changes_between_members_as_percent_of_their_mean_size": 8.7}, "ωB97M(2) against ωB97M-V": {"on_each_member's_sign": {"agree": 3, "disagree": 0}, "on_each_pair's_order": {"agree": 2, "disagree": 0, "too_close_to_tell": 1}, "mean_difference": 3.93, "mean_absolute_difference_as_percent_of_the_mean_size": 1.9, "mean_absolute_difference_in_changes_between_members_as_percent_of_their_mean_size": 6.7}}}, {"quantity": "the saddle point's enthalpy over the separate reactants at 298 K, in kJ/mol", "methods_and_checks": ["Single points, in Gaussian bases, on PBE0-D3(BJ) structures, with shared vibrational and spin–orbit terms. CCSD(T) is in a triple-zeta basis, with MP2's correction to quadruple zeta. A member may never have been made. The check that follows covers only the members that are marked as within it. A check on 9 measured activation energies (of β-hydride elimination from alkyls of B, Al and Ga, and of the decay of SiH4, Si2H6 and GeH4) missed its marks, as only 5 gave a saddle in PBE0. With ωB97M-V added for such saddles, 9 of the same cases give one, and ωB97M-V is off by a mean of 10 kJ/mol (6.3%), and most on Si2H6, whose saddle lies under its products. Its changes between like molecules are 83% off, and too few are clear for a verdict."], "members": [{"member": "ZrCp(OiPr)3 (Z = Cp)", "note": "In enthalpy the saddle lies below the separate products, so parting those takes more than this barrier.", "ωB97M-V": 186.9, "PBE0-D3(BJ)": 194.2, "r²SCAN-D4": 187.4, "ωB97M(2)": 193.2}, {"member": "Zr(MeCp)(OiPr)3 (Z = MeCp, methylcyclopentadienyl)", "note": "PBE0-D3(BJ) gave no saddle here that could be followed down to both sides, so for this barrier the structures and vibrations of the saddle and the reactants are ωB97M-V's. In enthalpy the saddle lies below the separate products, so parting those takes more than this barrier.", "ωB97M-V": 183.1, "PBE0-D3(BJ)": 189.9, "r²SCAN-D4": 181.2, "ωB97M(2)": 189.5}, {"member": "Zr(OiPr)4 (Z = OiPr, isopropoxo)", "note": "PBE0-D3(BJ) gave no saddle here that could be followed down to both sides, so for this barrier the structures and vibrations of the saddle and the reactants are ωB97M-V's. In enthalpy the saddle lies below the separate products, so parting those takes more than this barrier.", "ωB97M-V": 178.8, "PBE0-D3(BJ)": 185.3, "r²SCAN-D4": 175.0, "ωB97M(2)": 185.8}], "agreement": {"margin": 4.0, "all methods": {"on_each_member's_sign": {"agree": 3, "disagree": 0}, "on_each_pair's_order": {"agree": 1, "disagree": 0, "too_close_to_tell": 2}}, "PBE0-D3(BJ) against ωB97M-V": {"on_each_member's_sign": {"agree": 3, "disagree": 0}, "on_each_pair's_order": {"agree": 2, "disagree": 0, "too_close_to_tell": 1}, "mean_difference": 6.87, "mean_absolute_difference_as_percent_of_the_mean_size": 3.8, "mean_absolute_difference_in_changes_between_members_as_percent_of_their_mean_size": 9.9}, "r²SCAN-D4 against ωB97M-V": {"on_each_member's_sign": {"agree": 3, "disagree": 0}, "on_each_pair's_order": {"agree": 2, "disagree": 0, "too_close_to_tell": 1}, "mean_difference": -1.73, "mean_absolute_difference_as_percent_of_the_mean_size": 1.1, "mean_absolute_difference_in_changes_between_members_as_percent_of_their_mean_size": 53.1}, "ωB97M(2) against ωB97M-V": {"on_each_member's_sign": {"agree": 3, "disagree": 0}, "on_each_pair's_order": {"agree": 1, "disagree": 0, "too_close_to_tell": 2}, "mean_difference": 6.57, "mean_absolute_difference_as_percent_of_the_mean_size": 3.6, "mean_absolute_difference_in_changes_between_members_as_percent_of_their_mean_size": 8.6}}}]}